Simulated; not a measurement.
{"formula": "Mg6Co16Si7", "space_group": "Fm-3m", "property": "magnetic ground state among collinear orders", "method": {"name": "r²SCAN", "program": "dft", "known_error": "On metals of V to Ni other than oxides and halides in our tests, it told rightly whether a magnet has a net moment or is an antiferromagnet in 82 of 96, made strong magnets' net moments 14% too large on average, and gave moments to 13 of 22 that have no magnetic order. Its competing phases and elements may have used any of our builds. Put on one zero, their energies agreed within 0.13 meV per atom in nine of ten, but about one magnetic run in fifty ended in another state."}, "notes": ["The moments are spins alone, and a site's is that within a sphere whose radius is about 0.4 of its atom's shortest bond.", "A label such as Co1 counts that element's sites, in the structure's order.", "r²SCAN puts the magnetic metals Cr, Fe and Co too low in energy beside many of their compounds, so one that has been made can seem unstable, most of all where that element is among its competing phases.", "Plain r²SCAN's moments in the antiferromagnetic metals that we tested were about right where the measured ones are large, but 1 to 2 μB too high where those are about 2 μB or less. Plain r²SCAN also gives moments, small or large, to many metals that have no magnetic order."], "caution": "Some of these results are doubtful; see the notes after them.", "structure": {"cell": {"a": 11.232}, "sites": [["Mg", "24e", 0.2961, 0, 0], ["Co", "32f", 0.1182, 0.1182, 0.1182], ["Co", "32f", 0.3267, 0.3267, 0.3267], ["Si", "4a", 0, 0, 0], ["Si", "24d", 0, 0.25, 0.25]], "relaxed_in": "r²SCAN", "starting_structure": "a guess, made by putting other elements into another crystal's structure, and relaxing or resizing it with learned potentials"}, "values": {"magnetic_order": "antiferromagnetic", "kind_of_order_is_decided_in_this_method": true, "net_moment_μB_per_formula_unit": 0.0, "site_moments_μB": {"Co1": [0.91, -0.91], "Co2": [1.12, -1.12]}, "list_of_orders": [{"order": "the ground state's order (spins opposed in none of the Co2–Co2 pairs at 2.45 Å and all of the Co1–Co1 pairs at 2.67 Å)", "energy_meV_per_magnetic_atom": -27}, {"order": "spins opposed in none of the Co2–Co2 pairs at 2.45 Å and 2/3 of the Co1–Co1 pairs at 2.67 Å", "energy_meV_per_magnetic_atom": -26}, {"order": "spins opposed in none of the Co2–Co2 pairs at 2.45 Å and 1/3 of the Co1–Co1 pairs at 2.67 Å", "energy_meV_per_magnetic_atom": -7.1}, {"order": "parallel spins (0.7 μB on Co)", "energy_meV_per_magnetic_atom": 0}]}, "ground_state": {"method": "r²SCAN", "program": "dft", "energy_above_hull_meV_per_atom": 6}, "notes_on_the_results": {"notes": ["By their coarse meshes of k-points, the list's energies can be several meV off.", "Spins are parallel out to 2.50 Å, and opposed in all of the Co1–Co1 pairs at 2.65 Å and in none at 3.75 Å.", "This is the lowest state found from 71 collinear starts. The list's distances and energies, per Co, are from rougher runs with fewer k-points, on the structure relaxed from parallel spins. With the two compared states relaxed and with the full k-points, this state lies 31 meV per Co below parallel spins. The list leaves out further states, from +5.0 up."]}}